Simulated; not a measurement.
{"formula": "BaW2TeO9", "space_group": "P2_1", "property": "vacancy", "of": {"defect": "Te vacancy", "charge": 0}, "method": {"name": "r²SCAN supercell, relaxed in a fixed cell", "program": "dft", "known_error": "In 25 pure metals the vacancy's energy was 0.3 eV from the measured one on average and up to 1.1 eV off, and five vacancies other than O's in compounds with a gap were 0.2 to 1.1 eV too low; no alloy or metallic compound was checked, and of magnetic compounds only two oxides, whose O vacancies were 0.3 and 0.9 eV too high."}, "notes": ["It is in a supercell of 104 atoms that repeats every 11.6 Å.", "In the compound the chemical potential of Te is at most its element's, and wherever it is lower, the vacancy costs less by as much.", "Only the neutral defect was calculated, though in a crystal with a gap a charged one may cost less.", "The values leave out spin–orbit coupling.", "The remaining notes are on the crystal's structure and ground state.", "A real form can lie above another if it is made at high pressure or temperature. DFT can also misrank two forms, as r²SCAN puts rutile above anatase, and hcp Co above bcc.", "In a wide-gap oxide of Ti, V, Nb, Ta, Mo or W, the gap in r²SCAN is typically 0 to 15% below the measured edge of absorption, by our tests."], "caution": "Some of these results are doubtful; see the notes after them.", "values": {"formation_energy_with_its_atom_put_in_its_element_eV": 5.26, "the_same_with_no_atom_moved_eV": 9.87, "element_as": "trigonal Te (space group P3_121)", "change_of_net_moment_muB": 2.0}, "structure": {"cell": {"a": 5.518, "b": 7.471, "c": 8.914, "beta": 90.38}, "sites": [["Ba", "2a", 0.2339, 0, 0.4372], ["W", "2a", 0.2797, 0.5201, 0.2638], ["W", "2a", 0.2777, 0.6985, 0.8243], ["Te", "2a", 0.1231, 0.2588, 0.9134], ["O", "2a", 0.0117, 0.144, 0.7037], ["O", "2a", 0.0399, 0.4813, 0.8289], ["O", "2a", 0.0494, 0.3413, 0.1254], ["O", "2a", 0.2074, 0.6779, 0.0564], ["O", "2a", 0.2123, 0.7195, 0.6314], ["O", "2a", 0.2692, 0.3719, 0.416], ["O", "2a", 0.4668, 0.9047, 0.8562], ["O", "2a", 0.4826, 0.0463, 0.1712], ["O", "2a", 0.478, 0.6844, 0.3334]], "relaxed_in": "r²SCAN", "starting_structure": "a measured one from the Crystallography Open Database"}, "ground_state": {"method": "r²SCAN", "program": "dft", "energy_above_hull_meV_per_atom": 8, "magnetic_order": "none"}, "notes_on_the_results": {"notes": ["Those differ slightly, which adds to the error of any difference between the runs, and can by itself fail a check.", "Relaxing moves the nearest atoms: 4 O by between 1.41 Å inwards and 0.65 Å outwards. That counts only the distance from the site, and the whole move is up to 2.47 Å. The distances that shorten by 0.4 Å or more, to under 3.6 Å, are 1 O–O from 2.84 to 1.20 Å, 1 O–W from 4.11 to 2.10 Å, 1 Ba–O from 3.53 to 2.63 Å, 1 O–W from 4.84 to 3.35 Å, 1 O–W from 4.14 to 3.47 Å, 1 O–W from 3.96 to 3.55 Å and 16 more, which may include new bonds. Further out, 2 O move by 1.5 to 2.5 Å.", "The crystal's gap in r²SCAN is 3.68 eV, and the vacancy leaves 2.0 empty states in it, about 2.6 eV above the valence band.", "A learned potential (PET-OMat) gave DFT its first guess. It also pushed the atoms around this vacancy to look for other minima, and the lowest that it reached in that way led DFT to a higher form. Ten further starting structures for DFT had a new bond or two between the vacancy's anions, or one anion moved into the empty site. One of the first kind gave the lowest form. Also relaxed: the same site from a starting structure with bonded anions, 1.00 eV higher (its largest move is O's 1.88 Å, its shortest new contact is O–O at 1.43 Å and its highest filled level lies about 1.1 eV above the valence band); the same site from a starting structure with an anion in the empty site, 1.03 eV higher (its largest move is O's 1.98 Å, its shortest new contact is O–O at 1.43 Å and its highest filled level lies about 1.1 eV above the valence band); the same site from a pushed guess, 1.19 eV higher (its largest move is O's 2.00 Å, its shortest new contact is O–O at 1.41 Å and its highest filled level lies about 1.0 eV above the valence band); the same site from a starting structure with an anion in the empty site, 1.58 eV higher; the same site from a starting structure with bonded anions, 1.60 eV higher; the same site from the undistorted crystal, 1.99 eV higher; the same site from a starting structure with bonded anions, 2.52 eV higher; the same site from a starting structure with bonded anions, 2.99 eV higher.", "The remaining notes are on the crystal's structure and ground state.", "The crystal lies 8 meV per atom above another structure of this formula, in space group Pnma."]}, "run_times": {"this_property": ["The learned potential PET-OMat, relaxations of a supercell with a vacancy (103 atoms, 1 defect position): 6.6 min on 16 vCPUs (AMD EPYC).", "r²SCAN relaxation in a fixed cell, 15 runs (9 k-points): from 2.5 min (103 atoms, 12 steps) to 13 min (103 atoms, 35 steps) on 16 vCPUs, summing to 79 min.", "r²SCAN single point, 27 runs (103 atoms): from 67 s to 4.3 min (both of those: 9 k-points, spin-polarised) on 16 vCPUs, summing to 55 min.", "r²SCAN single point, 2 runs (26 atoms): 42 s (36 k-points) and 54 s (48 k-points) on 4 vCPUs (Intel Xeon).", "r²SCAN single point (103 atoms, 9 k-points, spin-polarised): 7.9 min on 16 vCPUs (Intel Xeon).", "Together these used 40 vCPU-hours.", "Its runs, timed or not, include those on the perfect crystal, but not any shared ones behind its element's energy."]}}